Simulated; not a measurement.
{"formula": "Ba4HfTi3O12", "space_group": "I4mm", "property": "Pockels effect", "method": {"name": "r²SCAN perturbation theory for χ⁽²⁾, the Raman tensors, the Born charges and the vibrations at Γ, in a clamped cell at 0 K and at low optical frequency", "program": "The DFT code, with our own scripts for combining those by Veithen, Gonze and Ghosez's formula", "known_error": "In our tests of χ⁽²⁾, from which the electrons' part follows, on 17 crystals with gaps over 1.5 eV in r²SCAN, a main entry was typically 15% from the one measured with infrared light and at worst 3 times it, in NaNO₂, and small entries were far rougher."}, "notes": ["The electrons' response keeps r²SCAN's own gap, which is about 2.5 eV on its k-mesh, though a mesh can miss the band edges. The electrons' part of r doesn't rest on the vibrations, and is given for its own best directions.", "The values leave out spin–orbit coupling.", "The remaining notes are on the crystal's structure and ground state.", "The gap in r²SCAN is typically 20 to 30% too narrow, by our tests."], "values": {"largest_r_pm_per_V": null, "largest_n3r_pm_per_V": null, "largest_n3r_over_the_permittivity_along_the_field_pm_per_V": null, "largest_electrons_part_pm_per_V": 1.13, "refractive_indices_for_light_polarised": {"across c": 2.318, "along c": 2.237}}, "structure": {"cell": {"a": 8.061, "c": 8.185}, "sites": [["Ba", "8c", 0.2493, 0.2493, 0], ["Hf", "2a", 0, 0, 0.2527], ["Ti", "2a", 0, 0, 0.7507], ["Ti", "4b", 0, 0.5, 0.2377], ["O", "2a", 0, 0, 0.0001], ["O", "2a", 0, 0, 0.5129], ["O", "4b", 0, 0.5, 0.0154], ["O", "8d", 0.2496, 0, 0.7557], ["O", "8d", 0.2574, 0, 0.2584]], "relaxed_in": "r²SCAN", "starting_structure": "an ordered model of a disordered alloy, made by putting other elements into a structure from the Materials Project or the Crystallography Open Database and relaxing it with the learned potential PET-OMat"}, "ground_state": {"method": "r²SCAN", "program": "dft", "energy_above_hull_meV_per_atom": 8, "magnetic_order": "none"}, "notes_on_the_results": {"notes": ["No r is given. A vibration at Γ is imaginary, at 229i cm⁻¹, so in r²SCAN the crystal would distort, unless zero-point motion or heat holds it. The ions' response is given only at a minimum. That vibration's kinetic energy is 58% Ti and 42% O. Moving the atoms along the vibration at 229i cm⁻¹ would lower the space group to Cm, or further, depending on how its components are combined."]}, "run_times": {"this_property": ["r²SCAN DFPT Raman tensors and χ⁽²⁾ with their ground state (20 atoms, 4×4×4 k-mesh, further k-points of its own for the field's response): 1.9 min on 16 vCPUs (AMD EPYC).", "r²SCAN DFPT Γ-point phonons, permittivity and Born charges with their ground state (20 atoms, 4×4×4 k-mesh, further k-points of its own for the field's response): 52 s on 16 vCPUs (AMD EPYC).", "Together these used 45 vCPU-minutes."]}}